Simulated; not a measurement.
{"material": "amorphous Hf₄₈Sc₂₃Al₁₉La₁₀ oxide", "nominal_atomic_percent": {"Al": 6.93, "Hf": 17.52, "La": 3.65, "O": 63.5, "Sc": 8.39}, "how_its_cells_were_made": "The learned potential PET-MAD-S 1.6 cooled 6 melts of about 100 atoms (starting temperature 3700 to 4500 K) at 81 to 99 K/ps, with its pressure corrected to DFT's, to 45% of their starting temperature, and then to 300 K in a few ps. VASP, in r²SCAN+rVV10 without spin, then relaxed each glass's atoms and volume at 0 K. Springs kept the hot anions from pairing. So fast a quench leaves more disorder than a real glass has, and the composition may really crystallise or unmix.", "cells": 6, "density": {"method": "The volume that VASP's r²SCAN+rVV10 gave after the learned potential's quench.", "known_error": "It was 4% from the measured density (root mean square) in 45 oxide glasses and dense films.", "g_per_cm3": 6.89}, "thermal_conductivity": {"method": "Calculated by the harmonic theory of Allen and Feldman, in r²SCAN+rVV10 without spin, by our plane-wave PAW DFT code. That relaxed each cell's atoms again at its volume, to 0.003 eV/Å, and found its force constants by perturbation theory, at 500 eV and Γ. They were interpolated to 4×4×4 wavevectors, with the long-ranged forces of the Born charges. A mode's diffusivity sums its couplings to the others by the heat flux, and we gave that sum's delta function a Gaussian's standard deviation of 1.1 to 1.2 meV, which is four spacings of the lower half of the modes. The modes have Bose–Einstein statistics, and the structure is frozen at every temperature. Anharmonicity, the long free paths of sound waves, any electrons' heat and a film's interfaces are left out.", "known_error": "It usually reads low, and it failed its check on films. For about 55 bulk oxide glasses at room temperature, it gave a median 0.8 of the measured value, and 0.65 to 1.1 for eight in ten. About a quarter of those were measured as diffusivities, which we multiplied by our own heat capacities. For 19 oxide and nitride films the median was 0.8 too, but that range was 0.5 to 1.6, and it predicted the changes between one laboratory's films no better than assuming none. In–Zn and In–Ga–Zn oxides read 0.45 to 0.75, and no oxide of Hf or Zr could be checked. Other temperatures are nearly unchecked, and the cold values can be much lower still, as Si₃N₄'s was at 100 K.", "numerical_tests": "In tests on three to fourteen oxide cells each, other k-points, a higher cutoff or HSE06 moved the value at 300 K by under 2%. Twice the atoms moved Al₂O₃'s by 2%, and SiO₂'s by −1 ± 8%. VASP's force constants, with our own sum, agreed within 3% in two cells.", "cautions": ["Some of these results are doubtful; see the notes after them."], "at_300_k_w_per_m_k": 0.845, "its_standard_error_over_the_cells": 0.02, "by_cell_at_300_k_w_per_m_k": {"1": 0.838, "2": 0.809, "3": 0.85, "4": 0.779, "5": 0.948, "6": 0.844}, "thermal_diffusivity_at_300_k_mm2_per_s": 0.344, "by_temperature_w_per_m_k": {"100 K": 0.39, "150 K": 0.557, "200 K": 0.685, "250 K": 0.778, "300 K": 0.845, "400 K": 0.928, "500 K": 0.975, "600 K": 1.0}, "notes_on_the_results": {"cautions": ["In cells 3 and 5, some interpolated modes away from Γ are imaginary, and are left out."]}}, "minimum_thermal_conductivity": {"method": "Cahill and Pohl's formula, for comparison, with the speeds of sound from Voigt's averages of VASP's r²SCAN+rVV10 elastic constants. For those a learned potential proposed how the ions follow a strain.", "known_error": "For about 75 oxides and nitrides, the value at 300 K was a median 1.0 times the measured one, and 0.7 to 1.6 for eight in ten. Such cells' Young's moduli average about a fifth under the measured ones, so the speeds are probably a tenth low.", "longitudinal_and_transverse_speeds_km_per_s": [5.09, 2.63], "at_300_k_w_per_m_k": 0.95, "at_high_temperature_w_per_m_k": 1.1}, "thermodynamics": {"method": "Our harmonic sums over the same r²SCAN+rVV10 modes of our DFT code, at constant volume.", "known_error": "They weren't checked against measurements. They leave out anharmonicity, expansion, the glass transition and the configurational entropy.", "heat_capacity_j_per_g_k": {"100 K": 0.141, "150 K": 0.217, "200 K": 0.277, "250 K": 0.323, "300 K": 0.357, "400 K": 0.4, "500 K": 0.424, "600 K": 0.439}, "vibrational_entropy_at_300_k_j_per_k_and_mole_of_atoms": 19.2, "zero_point_energy_mev_per_atom": 70.0}, "vibrations": {"method": "Our sums over the same harmonic r²SCAN+rVV10 modes and Allen–Feldman diffusivities of our DFT code, with the cells pooled. A participation ratio is 1 where all atoms share a mode's energy equally.", "known_error": "They weren't checked against measurements. In four cells of various glasses, VASP's wavenumbers agreed within about 5 cm⁻¹ (root mean square). So small a cell describes the lowest band poorly, and overstates a localised mode's participation ratio.", "columns": ["per cent of the modes", "their mean diffusivity in mm²/s", "per cent of the conductivity at 300 K", "their mean participation ratio at Γ", "per cent of the infrared intensity at Γ, by the Born charges of every cell"], "by_wavenumber_per_cm": {"0 to 50": [1.6, 0.92, 5.6, 0.16, 0.2], "50 to 100": [7.1, 0.494, 13.5, 0.2, 0.8], "100 to 150": [8.9, 0.371, 12.4, 0.23, 1.5], "150 to 200": [8.2, 0.323, 9.8, 0.34, 3.3], "200 to 250": [7.8, 0.315, 8.8, 0.39, 5.5], "250 to 300": [7.6, 0.323, 8.3, 0.39, 9.3], "300 to 350": [7.4, 0.327, 7.7, 0.4, 10.8], "350 to 400": [7.5, 0.314, 7.1, 0.38, 13.9], "400 to 450": [7.3, 0.314, 6.4, 0.38, 13.1], "450 to 500": [7.2, 0.31, 5.8, 0.35, 11.1], "500 to 550": [6.5, 0.295, 4.5, 0.33, 9.6], "550 to 600": [5.3, 0.285, 3.3, 0.3, 5.8], "600 to 650": [4.5, 0.277, 2.4, 0.28, 4.5], "650 to 700": [3.9, 0.275, 1.9, 0.29, 3.6], "700 to 750": [3.6, 0.245, 1.4, 0.22, 2.8], "750 to 800": [2.8, 0.203, 0.8, 0.15, 1.9], "800 to 850": [1.8, 0.121, 0.3, 0.1, 1.3], "850 to 900": [0.7, 0.064, 0.0, 0.04, 0.8], "950 to 1000": [0.1, 0.011, 0.0, 0.02, 0.1]}}, "dielectric_response": {"method": "Perturbation theory in r²SCAN+rVV10 by our DFT code, on a shifted 2×2×2 mesh, with the ions' part from the harmonic modes at Γ. One soft mode can dominate that part in a cell, so these are medians over every cell.", "known_error": "These weren't themselves checked against measurements. In 356 oxide cells both constants were a median 2% above those of a method in VASP, whose static constant erred by about 25% against measured oxides. That one was 1.6 to 1.8 times too high for five of nine films with much La or Zr, and only 0.4 to 0.6 of the four highest measured constants, those of Nb₂O₅, SrTa₂O₆, LaLuO₃ and a bismuth borate.", "electronic_dielectric_constant": 4.04, "static_dielectric_constant": 17.7, "mean_born_charges_e": {"Al": 2.97, "Hf": 4.79, "La": 4.22, "O": -2.39, "Sc": 3.74}}, "run_times": ["r²SCAN+rVV10 relaxation, perturbation theory with a field and Allen–Feldman sums in our DFT code, 6 runs (99 to 104 atoms): 683 to 879 s each on 16 vCPUs (AMD EPYC, Intel Xeon)."]}